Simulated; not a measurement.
{"formula": "BaCuAs2", "space_group": "Fmm2", "property": "plasma frequency and Fermi velocity", "method": {"name": "r²SCAN", "program": "The DFT code and BoltzTraP2 26.3.1", "known_error": "In our tests on 28 metals, its plasma frequencies missed the measured ones by 13% in the median and were mostly too high, most of all in the magnets Fe and FeSn, at 1.7 and 2.6 times the measured."}, "notes": ["BoltzTraP2 interpolated the bands from 3591 irreducible k-points. The sums over the Fermi surface are at 300 K, without spin–orbit coupling. The plasma frequency is Drude's, unscreened. All electrons are taken to have one mean free path λ, which isn't calculated. Correlations that make electrons heavier are left out."], "values": {"plasma_frequency_eV": 3.01, "rms_fermi_velocity_1e5_m_per_s": 3.53, "resistivity_times_mean_free_path_1e-16_ohm_m2": 20.6, "lowest_plasma_frequency_eV": 1.14, "highest_plasma_frequency_eV": 3.73, "resistivity_times_mean_free_path_along_best_axis_1e-16_ohm_m2": 14.2, "resistivity_times_mean_free_path_along_worst_axis_1e-16_ohm_m2": 92.2}, "structure": {"cell": {"a": 5.97, "b": 22.738, "c": 5.742}, "sites": [["Ba", "8c", 0, 0.1207, 0], ["Cu", "8b", 0.25, 0.25, 0.249], ["As", "8c", 0, 0.1928, 0.4988], ["As", "8d", 0.2041, 0, 0.2883]], "relaxed_in": "r²SCAN", "starting_structure": "a calculated one from the Alexandria database"}, "ground_state": {"method": "r²SCAN", "program": "dft", "energy_above_hull_meV_per_atom": 62, "magnetic_order": "none"}, "notes_on_the_results": {"notes": ["The plasma frequency is 3.73 eV along c, 3.45 along a and 1.14 along b, with a root mean square of 3.01. On their own k-mesh, these sums have 0.67 states per eV and atom at the Fermi level.", "The resistivity times λ is 14.2 × 10⁻¹⁶ Ω m² along c, 15.6 along a and 92.2 along b, with a harmonic mean of 20.6.", "The remaining notes are on the crystal's structure and ground state.", "Another structure of this formula, one from Alexandria in space group Cmcm, lies 41 meV per atom below the crystal."]}, "run_times": {"this_property": ["r²SCAN single point with band energies (8 atoms, 256 k-points, bands at 89 k-points): 64 s on 4 vCPUs (Intel Xeon).", "r²SCAN single point with band energies, 9 runs (8 atoms, 256 k-points): from 25 s (bands at 320 k-points) to 75 s (bands at 1,795 k-points) on 16 vCPUs, summing to 6.6 min.", "BoltzTraP2, band interpolation and Boltzmann transport, 4 runs (8 atoms): from 3 s (4 bands, 89 irreducible k-points) to 9 s (5 bands, 1,235 irreducible k-points) on 4 vCPUs (AMD EPYC), summing to 20 s.", "BoltzTraP2, band interpolation and Boltzmann transport (8 atoms, 5 bands, 3,591 irreducible k-points): 51 s on 32 vCPUs (AMD EPYC).", "Together these used 2.3 vCPU-hours."]}}